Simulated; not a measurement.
{"film": "amorphous Al₂SiO₅", "gas": "Ar", "method": "Plane-wave PAW DFT in VASP 6.6.1, at Γ, in fixed periodic cells with one neutral molecule or atom of the gas. The learned potential PET-MAD-S 1.6, with D3, proposed the sites and paths, and chose the optimiser's steps. Any structure here was then relaxed on r²SCAN+rVV10's own forces, with a cutoff of 400 eV and VASP's standard PAW datasets for most non-metals. Those settings also gave the vibrations, and leave multiple bonds such as N₂'s about 1% too long. Energies are single points at those structures, with more accurate datasets and a cutoff of 600 eV, in r²SCAN+rVV10, rev-vdW-DF2, PBE0-D3(BJ) and r²SCAN. The last lacks long-range dispersion, and any of them may prefer another site or path than the first's. Spin is assumed to be absent. Energies have no zero-point or thermal term, unless they say so.", "cells": "The film is modelled by 6 periodic cells, with no surface, which were chosen from 8 for a low energy, a wide gap and few dangling bonds. First the learned potential PET-MAD-S 1.6 quenched them from the melt at a median of about 70 K/ps, with springs to keep hot anions from pairing. r²SCAN, in an earlier build of our DFT code, then aged each by keeping whichever of over 100 local disturbances lowered it, and r²SCAN+rVV10 relaxed it to zero stress. This case tried 5 of them, with their atoms relaxed again in VASP.", "check_against_measurements": "This case has no verdict of its own. r²SCAN+rVV10's medians, with zero-point energy, were compared with measurements by marks that were set beforehand. Plain, melt-quenched amorphous SiO₂ passes, against silica glass. For He, Ne, H₂, O₂, Ar and N₂ the barriers to diffusion are off by 0.11 eV (14%) on average, and the permeabilities, at 200 to 1,000 °C, by a factor of 5. With Kr too, the permeabilities' activation energies are off by 0.16 eV (19%). Ar's barriers are too high, and O₂'s and N₂'s too low. SiO₂ of ordinary density that was built by bond switching is too open: its permeabilities are about 30 times too high, and their activation energies just miss their mark of 25%. A looser set of four barriers to diffusion, whose real films may differ from these cells, is off by 44%, and misses its mark of 35%. He's in amorphous ZrSiO₄ is within 1%, and water's is too low by under 10% in SiO₂ and by about a quarter in porous SiCOH, but H₂'s in hydrogenated carbon is six times too high. Against membranes that probably have pores or defects, with no mark, the activation energies of He and H₂ in SiC:H are six to eight times too high, and in the most methylated SiCOH, He's is about 20% too high and CO₂'s a third of the measured one. So a deposited film may pass a gas far more easily than these cells do.", "known_errors": "These are of the barrier to permeation in r²SCAN+rVV10, with percentages of the values' mean size. A case's cells scatter by 0.42 eV (37%) on average, as a standard deviation, so a median of five is itself rough. In cells of 22 films, nearly all of light elements, eight k-points or single points in a second code (our DFT code) each moved it by under 0.01 eV (under 1%) on average. Relaxing at the final settings moved it by 0.02 eV (1%), mostly through one cell that fell by a fifth. In the learned potential, eight copies of the cell with one molecule lowered it by 0.04 eV (3%) on average, and by up to 0.12 eV, in the 20 that converged. A harder search from another seed gave the same value, to 0.03 eV, in 24 of 28 cells, a lower one in two, a higher one in one, and no path in one. ", "film_alone": {"atoms_in_a_cell": {"Al": 28, "O": 70, "Si": 14}, "density_g_per_cm3": 2.81, "median_gap_at_Γ_eV": {"r²SCAN+rVV10": 4.51, "rev-vdW-DF2": 3.9, "PBE0-D3(BJ)": 6.47, "r²SCAN": 4.6}}, "definitions": "A cell's path is the lowest that was found on which the gas can go on without end, in any one direction, through the periodic film. A window is a narrow place between two voids, and a top is a maximum of the energy along a path. The barrier to permeation is the highest top's energy minus the free gas's, and is negative where the whole path lies below that. The barrier to diffusion is that top's energy minus the cell's lowest site's, for a gas that has come to equilibrium among the sites. The gas has to stay whole, with no new covalent bond, though it may bind to a metal's ion, and H₂O, NH₃, HF and H₂ to any cation. Nothing here includes pinholes, cracks, grain boundaries, pores wider than a cell or transport after a reaction, any of which can carry far more in a real film. The potential searched the windows, dropping any hop in which the gas reacts, and it alone shows that a path joins up. DFT converged those of its tops that could be the highest, and their rivals, and then relaxed to both sides of the highest. A ring is a loop of the film's bonds at that top. The gas is followed in straight lines from the top to the minima on both sides, and may cross the smallest ring well before or after the top, which counts only if that ring is still whole. A larger ring is also named if one was found around the gas at the top. A top's lowest vibration is taken for the one along the path, and is left out. The gas's vibrations are harmonic, with the film held. One whose force constant is negative or under 0.05 eV/Å² is listed as soft, and is raised to that wherever it's used. The film's strain energy is that of its atoms as they stand, with the gas taken away, minus the relaxed film's. Two of the film's atoms count as bonded up to 0.33 Å beyond their covalent radii's sum, but not a metal to a metal, Si or Ge, nor two cations that only share an edge. A bond is listed as broken or made only if their distance also changes by more than 0.5 Å.", "cells_with_a_value": 5, "median_barrier_to_permeation_eV": {"r²SCAN+rVV10": 2.92, "rev-vdW-DF2": 3.11, "PBE0-D3(BJ)": 2.89, "r²SCAN": 3.18}, "methods_with_dispersion_agree_on_that": {"on_the_sign": true, "spread_eV": 0.22, "as_a_percent_of_r²SCAN+rVV10's": 8}, "median_barrier_to_diffusion_eV": {"r²SCAN+rVV10": 3.15, "rev-vdW-DF2": 3.26, "PBE0-D3(BJ)": 3.06, "r²SCAN": 3.16}, "r²SCAN+rVV10's_medians_with_the_gas's_zero-point_energy_eV": {"permeation": 2.96, "diffusion": 3.17}, "rough_permeability": {"about": "By transition-state theory at each cell's highest top alone: (kT/h) × (q_top/q_gas) × exp(−E/kT) × L²/(3V) ÷ RT. E is the barrier to permeation with no zero-point energy, L the path's repeat and V the cell's volume. q_top is the partition function of the gas's vibrations there, less the lowest, and q_gas the free ideal gas's in a unit volume, both from the bottoms of their wells. Every method takes r²SCAN+rVV10's vibrations. For a dilute gas, the flux through a film is this times the difference in pressure, divided by the thickness. It leaves out other paths and tops, tunnelling, the film's own motion and any change in the film on heating. It's therefore uncertain by a power of ten at best, and by many where the barrier is high, the film is cold or the cells differ.", "median_log10_of_mol_per_m_s_Pa": {"25 °C": {"r²SCAN+rVV10": -64.2, "rev-vdW-DF2": -67.3, "PBE0-D3(BJ)": -63.6, "r²SCAN": -68.6}, "200 °C": {"r²SCAN+rVV10": -45.8, "rev-vdW-DF2": -47.8, "PBE0-D3(BJ)": -45.4, "r²SCAN": -48.6}, "400 °C": {"r²SCAN+rVV10": -36.5, "rev-vdW-DF2": -37.9, "PBE0-D3(BJ)": -36.2, "r²SCAN": -38.4}, "900 °C": {"r²SCAN+rVV10": -27.0, "rev-vdW-DF2": -27.8, "PBE0-D3(BJ)": -26.9, "r²SCAN": -28.1}}, "r²SCAN+rVV10's_in_each_cell": {"25 °C": [-83.6, -77.5, -64.2, -60.2, -57.5], "200 °C": [-58.0, -54.2, -45.8, -43.1, -41.5], "400 °C": [-45.0, -42.4, -36.5, -34.5, -33.4], "900 °C": [-31.9, -30.4, -27.0, -25.7, -25.2]}}, "by_cell": {"cell 1": {"search": "The potential tried 74 windows and relaxed 37 hops among 30 sites, in 26,031 force calls. The path repeats after 10.9 Å. DFT was run at 3 of its 14 tops, and at 2 of rival paths.", "highest_top": {"energy_above_the_free_gas_eV": {"r²SCAN+rVV10": 4.07, "rev-vdW-DF2": 4.26, "PBE0-D3(BJ)": 4.06, "r²SCAN": 4.35}, "r²SCAN+rVV10": {"it_is": "a converged saddle", "zero-point_energy_above_the_free_gas's_eV": 0.03, "gas's_wavenumbers_per_cm": [230, 320], "nearest_contacts_Å": "Ar···O 2.46, Ar···O 2.55, Ar···O 2.57, Ar···Al 2.58, Ar···O 2.69, Ar···O 2.74", "gas's_Bader_charge": -0.06, "from_its_centre_to_the_untouched_film's_nearest_atom_Å": 1.04, "film's_largest_move_Å": "O 1.71", "film's_strain_energy_eV": 2.35, "part_of_that_which_stays_once_the_film_is_relaxed_without_the_gas_eV": 1.2, "film's_bonds_changed": {"broken": {"Al–O": 4}, "made": {"Al–O": 4}}, "film's_atoms_within_4_Å_of_that_centre": "O 0.44 -2.16 1.09; O 0.12 2.54 -0.21; O -1.26 0.72 -2.12; Al 0.09 2.13 1.45; O 0.70 -1.97 -1.69; O 0.89 0.69 2.50; Al -2.40 -0.41 -1.29; Al 0.97 -1.12 2.38; Al -0.50 2.30 -1.77; O -2.09 -2.02 -0.54; Al 1.54 -2.59 -0.28; O -1.59 1.80 2.12; O 2.70 1.27 -1.22; O 2.94 -1.45 -0.36; O -3.31 0.43 -0.03; Al -0.97 -3.24 0.51; Al -2.86 2.02 0.90; Si 0.98 -1.47 -3.15; O 0.85 2.17 -2.99; Si 2.24 1.33 -2.77; O 2.00 -0.24 -3.23; O 2.70 -1.25 2.40; Al 3.80 0.02 -0.75"}}, "barrier_to_diffusion_eV": {"r²SCAN+rVV10": 3.33, "rev-vdW-DF2": 3.45, "PBE0-D3(BJ)": 3.24, "r²SCAN": 3.31}, "the_step_across_that_top_in_r²SCAN+rVV10": {"gas's_move_Å": 6.3, "film's_largest_move_Å": 0.5, "smallest_ring_found_that_the_gas_passes_through": "Al₅O₅", "top_above_the_minima_on_its_two_sides,_at_the_relaxations'_settings_eV": [1.56, 2.14]}}, "cell 2": {"search": "The potential tried 75 windows and relaxed 31 hops among 24 sites, in 22,614 force calls. The path repeats after 11.0 Å. DFT was run at 2 of its 4 tops, and at 6 of rival paths.", "highest_top": {"energy_above_the_free_gas_eV": {"r²SCAN+rVV10": 3.71, "rev-vdW-DF2": 3.66, "PBE0-D3(BJ)": 3.77, "r²SCAN": 4.01}, "r²SCAN+rVV10": {"it_is": "a converged saddle", "zero-point_energy_above_the_free_gas's_eV": 0.03, "gas's_wavenumbers_per_cm": [250, 320], "nearest_contacts_Å": "Ar···O 2.51, Ar···O 2.52, Ar···Al 2.60, Ar···O 2.63, Ar···O 2.63, Ar···O 2.68", "gas's_Bader_charge": -0.06, "from_its_centre_to_the_untouched_film's_nearest_atom_Å": 1.58, "film's_largest_move_Å": "O 0.99", "film's_strain_energy_eV": 1.85, "film's_bonds_changed": {"broken": {"Al–O": 1}}, "film's_atoms_within_4_Å_of_that_centre": "O 1.72 -0.40 1.79; O -0.78 0.33 -2.38; Al 2.46 -0.78 0.31; O 1.84 -1.51 -1.11; O -2.43 1.01 0.11; O -1.01 0.04 2.48; Al -1.64 1.56 -1.46; Al -0.98 -1.37 -2.17; O -0.38 2.55 1.35; Si 0.62 -0.07 2.88; Al -1.97 1.49 1.76; O -0.92 -3.01 -1.27; O -2.76 -1.43 -1.53; O 2.39 2.61 0.29; Si 1.89 -1.72 -2.70; Al 0.99 3.52 0.71; O 3.74 0.41 -0.21; O -1.49 3.26 -1.17; Al -3.69 0.13 -0.90; Al -1.65 -1.59 3.05; O 0.34 -2.05 -3.24; O 1.09 1.31 3.52; O 0.41 -1.58 3.58"}}, "barrier_to_diffusion_eV": {"r²SCAN+rVV10": 3.59, "rev-vdW-DF2": 3.42, "PBE0-D3(BJ)": 3.58, "r²SCAN": 3.61}, "the_step_across_that_top_in_r²SCAN+rVV10": {"gas's_move_Å": 4.7, "film's_largest_move_Å": 0.4, "smallest_ring_found_that_the_gas_passes_through": "Al₄Si₂O₆", "top_above_the_minima_on_its_two_sides,_at_the_relaxations'_settings_eV": [1.79, 3.12]}}, "cell 3": {"search": "The potential tried 71 windows and relaxed 8 hops among 32 sites, in 9,142 force calls. The path repeats after 11.6 Å. DFT was run at 1 of its 4 tops, and at 0 of rival paths.", "highest_top": {"energy_above_the_free_gas_eV": {"r²SCAN+rVV10": 2.92, "rev-vdW-DF2": 3.11, "PBE0-D3(BJ)": 2.89, "r²SCAN": 3.18}, "r²SCAN+rVV10": {"it_is": "a converged saddle", "zero-point_energy_above_the_free_gas's_eV": 0.04, "gas's_wavenumbers_per_cm": [260, 320], "nearest_contacts_Å": "Ar···O 2.43, Ar···O 2.59, Ar···Al 2.61, Ar···O 2.61, Ar···O 2.61, Ar···O 2.65", "gas's_Bader_charge": -0.04, "from_its_centre_to_the_untouched_film's_nearest_atom_Å": 1.62, "film's_largest_move_Å": "O 0.84", "film's_strain_energy_eV": 1.07, "part_of_that_which_stays_once_the_film_is_relaxed_without_the_gas_eV": 0.17, "film's_bonds_changed": {"broken": {"Si–O": 1}, "made": {"Al–O": 1, "Si–O": 1}}, "film's_atoms_within_4_Å_of_that_centre": "O -1.67 -0.47 -1.71; O 1.53 1.64 1.30; Al -0.76 -2.06 -1.41; O 0.56 -2.52 -0.39; O -0.45 2.51 -0.55; O 1.06 -0.89 2.26; Si 2.06 0.18 1.70; O -1.49 -1.97 1.43; Si 0.35 2.68 0.94; Al -1.81 1.64 -1.53; O 2.87 -0.24 0.30; Al -0.04 -2.22 2.37; O -0.79 2.43 2.03; O -3.05 2.05 -0.20; Al 3.60 1.27 -0.70; O -1.95 -3.28 -0.71; Si 1.41 -3.61 0.42"}}, "barrier_to_diffusion_eV": {"r²SCAN+rVV10": 3.15, "rev-vdW-DF2": 3.26, "PBE0-D3(BJ)": 3.06, "r²SCAN": 3.16}, "the_step_across_that_top_in_r²SCAN+rVV10": {"gas's_move_Å": 5.9, "film's_largest_move_Å": 0.5, "smallest_ring_found_that_the_gas_passes_through": "Al₃Si₃O₆", "top_above_the_minima_on_its_two_sides,_at_the_relaxations'_settings_eV": [1.78, 2.99]}}, "cell 4": {"search": "The potential tried 74 windows and relaxed 25 hops among 23 sites, in 17,203 force calls. The path repeats after 15.9 Å. DFT was run at 1 of its 7 tops, and at 1 of rival paths.", "highest_top": {"energy_above_the_free_gas_eV": {"r²SCAN+rVV10": 2.71, "rev-vdW-DF2": 2.85, "PBE0-D3(BJ)": 2.69, "r²SCAN": 2.96}, "r²SCAN+rVV10": {"it_is": "a converged saddle", "zero-point_energy_above_the_free_gas's_eV": 0.03, "gas's_wavenumbers_per_cm": [210, 280], "nearest_contacts_Å": "Ar···O 2.55, Ar···O 2.62, Ar···O 2.63, Ar···O 2.70, Ar···Al 2.81, Ar···O 2.83", "gas's_Bader_charge": -0.03, "from_its_centre_to_the_untouched_film's_nearest_atom_Å": 1.96, "film's_largest_move_Å": "O 1.35", "film's_strain_energy_eV": 1.56, "film's_bonds_changed": {"broken": {"Al–O": 1}}, "film's_atoms_within_4_Å_of_that_centre": "O 1.07 -2.31 -0.11; O -0.97 2.33 0.71; O -2.37 -0.62 0.96; O 2.20 -0.23 -1.55; Al -2.19 1.20 1.29; O 1.10 2.23 -1.36; Si 2.39 -1.52 -0.69; Si -0.21 2.92 -0.60; Al 1.48 0.94 -2.56; O -0.19 -1.78 2.61; Al -1.85 -1.90 2.08; O 3.02 -1.40 0.82; Al -0.21 -3.50 0.12; O -1.81 0.97 3.03; O 0.02 1.18 -3.54; O 0.89 0.28 3.65; Al -3.78 -0.50 -0.15; Al 2.07 -2.82 1.56; O -1.28 3.17 -1.76; O -1.58 -3.42 1.20"}}, "barrier_to_diffusion_eV": {"r²SCAN+rVV10": 2.44, "rev-vdW-DF2": 2.45, "PBE0-D3(BJ)": 2.34, "r²SCAN": 2.43}, "the_step_across_that_top_in_r²SCAN+rVV10": {"gas's_move_Å": 4.2, "film's_largest_move_Å": 0.4, "smallest_ring_found_that_the_gas_passes_through": "Al₄Si₂O₆", "top_above_the_minima_on_its_two_sides,_at_the_relaxations'_settings_eV": [2.25, 1.93]}}, "cell 5": {"search": "The potential tried 71 windows and relaxed 25 hops among 30 sites, in 14,884 force calls. The path repeats after 11.0 Å. DFT was run at 2 of its 5 tops, and at 0 of rival paths.", "highest_top": {"energy_above_the_free_gas_eV": {"r²SCAN+rVV10": 2.53, "rev-vdW-DF2": 2.68, "PBE0-D3(BJ)": 2.51, "r²SCAN": 2.8}, "r²SCAN+rVV10": {"it_is": "a converged saddle", "zero-point_energy_above_the_free_gas's_eV": 0.03, "gas's_wavenumbers_per_cm": [190, 300], "nearest_contacts_Å": "Ar···O 2.46, Ar···O 2.57, Ar···O 2.61, Ar···O 2.86, Ar···Al 2.96, Ar···O 2.98", "gas's_Bader_charge": -0.03, "from_its_centre_to_the_untouched_film's_nearest_atom_Å": 1.48, "film's_largest_move_Å": "O 1.02", "film's_strain_energy_eV": 1.36, "film's_bonds_changed": {"broken": {"Al–O": 1}, "made": {"Al–O": 2}}, "film's_atoms_within_4_Å_of_that_centre": "O -1.54 -1.92 0.04; O 0.11 2.24 -1.26; O 2.40 0.99 0.24; O 1.49 -0.69 2.34; Al -0.49 -2.56 1.41; O 0.82 -2.85 0.28; Si -2.81 -0.95 -0.34; Al -1.27 2.73 -0.32; Si 2.50 0.36 1.71; O -1.89 2.16 1.13; Al 1.96 2.16 -1.03; O -2.85 0.32 -1.31; O -1.12 -1.45 2.66; O -3.22 -0.44 1.16; Al 0.08 1.81 -2.95; O -1.12 0.68 -3.36; O 1.48 -2.39 -2.32; Si 0.81 -3.38 -1.22; O 1.82 1.57 -2.80; Al 0.20 -0.78 3.67; O 0.12 1.13 3.63; Al -3.15 1.24 1.78"}}, "barrier_to_diffusion_eV": {"r²SCAN+rVV10": 1.95, "rev-vdW-DF2": 1.98, "PBE0-D3(BJ)": 1.83, "r²SCAN": 1.92}, "the_step_across_that_top_in_r²SCAN+rVV10": {"gas's_move_Å": 5.5, "film's_largest_move_Å": 0.5, "smallest_ring_found_that_the_gas_passes_through": "Al₄Si₂O₆", "larger_ring_found_around_the_gas_at_the_top": "Al₅Si₂O₇", "top_above_the_minima_on_its_two_sides,_at_the_relaxations'_settings_eV": [2.02, 1.25]}}}, "notes_on_the_results": {"doubts": ["At cell 5's lowest site, the film has settled 0.06 eV below its first form, even with the gas taken out, so that energy counts from the settled film."]}, "run_times": ["r²SCAN+rVV10 relaxation and vibrations of the free gas, in VASP (1 atoms): 98 s on 16 vCPUs (Intel Xeon).", "single points in r²SCAN+rVV10, then rev-vdW-DF2, then r²SCAN, then PBE0-D3(BJ), in VASP, 17 runs (1 to 113 atoms): 177 to 2,373 s each on 16 vCPUs (AMD EPYC, Intel Xeon).", "r²SCAN+rVV10 relaxation of the film alone, in VASP, 12 runs (112 atoms): 148 to 820 s each on 16 vCPUs (AMD EPYC, Intel Xeon).", "the search for sites and paths with the learned potential PET-MAD-S 1.6, 5 runs (113 atoms): 1,939 to 4,918 s each on 16 vCPUs (AMD EPYC).", "r²SCAN+rVV10 relaxation of the gas at a site, in VASP, 11 runs (113 atoms): 143 to 257 s each on 16 vCPUs (AMD EPYC, Intel Xeon).", "r²SCAN+rVV10 search for the saddle at a top, in VASP, 18 runs (113 atoms): 325 to 1,156 s each on 16 vCPUs (AMD EPYC, Intel Xeon).", "r²SCAN+rVV10 relaxations from both sides of the highest top, in VASP, 5 runs (113 atoms): 1,183 to 2,299 s each on 16 vCPUs (AMD EPYC, Intel Xeon).", "single points in r²SCAN+rVV10, in VASP, 10 runs (112 atoms): 192 to 302 s each on 16 vCPUs (AMD EPYC, Intel Xeon).", "r²SCAN+rVV10 vibrations of the gas in the held film, in VASP, 10 runs (113 atoms): 345 to 601 s each on 16 vCPUs (AMD EPYC, Intel Xeon)."]}